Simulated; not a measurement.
{"formula": "YPd9Zn2", "space_group": "P4/mmm", "property": "Bader charges", "method": {"name": "r²SCAN, with Bader's analysis of the density", "program": "our DFT code", "known_error": "In our tests on over 100 crystals, our DFT code's and VASP's mean charges of an element differed by 0.01 e in the median, and by about 0.3 e at most, in perchlorates, where our DFT code's match a calculation with all the electrons."}, "notes": ["Sites are numbered by element in the order of the structure's list, and are given only where an element's atoms differ by 0.05 e or more.", "A Bader charge is not an oxidation state: in a salt it's usually smaller, and in an alloy it also counts how the atoms share the space.", "Our own script averages the atoms' charges, and gives any maximum of the density on a bond between two like atoms of a non-metal or metalloid to those atoms.", "Electrons between the atoms, as in an electride, count as an atom's unless the density has a maximum there."], "values": {"mean_charges_e": {"Y": 1.74, "Pd": -0.32, "Zn": 0.57}, "charges_of_unlike_sites_e": {"Pd1": -0.59, "Pd2": -0.21, "Pd3": -0.17, "Pd4": -0.38}, "mean_basin_volumes_Å3": {"Y": 13.0, "Pd": 16.6, "Zn": 11.3}}, "structure": {"cell": {"a": 3.998, "c": 11.596}, "sites": [["Y", "1a", 0, 0, 0], ["Pd", "1c", 0.5, 0.5, 0], ["Pd", "2e", 0, 0.5, 0.5], ["Pd", "2h", 0.5, 0.5, 0.34], ["Pd", "4i", 0, 0.5, 0.1824], ["Zn", "2g", 0, 0, 0.3434]], "relaxed_in": "r²SCAN", "starting_structure": "a calculated one from the Alexandria database"}, "ground_state": {"method": "r²SCAN", "program": "our DFT code", "energy_above_hull_meV_per_atom": 47, "magnetic_order": "none"}, "run_times": {"this_property": ["Our DFT code, r²SCAN single point with Bader charges (12 atoms, 486 k-points): 25 s on 4 vCPUs (AMD EPYC)."]}}